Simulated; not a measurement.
{"formula": "Y2SiO5", "space_group": "P2_1/c", "property": "shifts of the vibrations at Γ with pressure", "method": {"name": "harmonic modes at Γ, from force constants by perturbation theory in r²SCAN, in cells with 2% less and more volume, with the shape and atoms relaxed", "program": "The DFT code, with our own scripts for the modes and their slopes", "known_error": "In our tests on 14 insulators without moments, half of 62 measured slopes, all under 10 cm⁻¹ per GPa, were met within 0.4, and nine in ten within 1.1."}, "notes": ["A Grüneisen parameter is −d ln ν/d ln V, and a slope is that times the frequency over the bulk modulus, both at zero pressure and 0 K.", "In our tests, two codes' Grüneisen parameters differed by up to 0.15 for lines above 170 cm⁻¹, and mostly by up to 0.4 for those from 90 to 150, and none under 90 was compared. For a line near 90 cm⁻¹ that pressure softens fast, they were −5.9 and −4.4.", "Polar modes are taken at their transverse frequencies.", "The cell's angles change too, so the axes' changes needn't add up to the volume's.", "The remaining notes are on the crystal's structure and ground state.", "The gap in r²SCAN is typically 20 to 30% too narrow, by our tests."], "caution": "The crystal's structure or ground state is in some doubt; see the notes after the results.", "structure": {"cell": {"a": 9.051, "b": 6.872, "c": 6.689, "beta": 106.13}, "sites": [["Y", "4e", 0.0268, 0.1253, 0.2325], ["Y", "4e", 0.3763, 0.1394, 0.0621], ["Si", "4e", 0.2995, 0.5884, 0.0277], ["O", "4e", 0.1153, 0.6352, 0.9922], ["O", "4e", 0.1139, 0.119, 0.94], ["O", "4e", 0.292, 0.0713, 0.3404], ["O", "4e", 0.3747, 0.0487, 0.728], ["O", "4e", 0.3961, 0.7188, 0.5216]], "relaxed_in": "r²SCAN", "starting_structure": "a calculated one from the Open Quantum Materials Database"}, "values": {"highest_mode_slope_cm-1_per_GPa": 6.8, "highest_mode_gruneisen_parameter": 0.98, "least_gruneisen_parameter_of_modes_from_50_cm-1": -4.0, "modes": [{"frequency_cm-1": 74, "symmetry": "Bg", "allowed_in": "Raman", "gruneisen_parameter": -4.0, "slope_cm-1_per_GPa": -2.0, "kinetic_energy_and_motion": "O 60%, Y 28%"}, {"frequency_cm-1": 83, "symmetry": "Ag", "allowed_in": "Raman", "gruneisen_parameter": -3.5, "slope_cm-1_per_GPa": -1.9, "kinetic_energy_and_motion": "Y 59%, O 35%"}, {"frequency_cm-1": 113, "symmetry": "Au", "allowed_in": "infrared", "gruneisen_parameter": 0.8, "slope_cm-1_per_GPa": 0.6, "kinetic_energy_and_motion": "Y 69%, O 29%"}, {"frequency_cm-1": 114, "symmetry": "Ag", "allowed_in": "Raman", "gruneisen_parameter": 1.2, "slope_cm-1_per_GPa": 0.9, "kinetic_energy_and_motion": "Y 77%, O 21%"}, {"frequency_cm-1": 121, "symmetry": "Bu", "allowed_in": "infrared", "gruneisen_parameter": 2.1, "slope_cm-1_per_GPa": 1.7, "kinetic_energy_and_motion": "Y 86%"}, {"frequency_cm-1": 127, "symmetry": "Au", "allowed_in": "infrared", "gruneisen_parameter": 1.6, "slope_cm-1_per_GPa": 1.4, "kinetic_energy_and_motion": "Y 89%"}, {"frequency_cm-1": 130, "symmetry": "Bg", "allowed_in": "Raman", "gruneisen_parameter": 1.9, "slope_cm-1_per_GPa": 1.7, "kinetic_energy_and_motion": "Y 73%, O 21%"}, {"frequency_cm-1": 132, "symmetry": "Ag", "allowed_in": "Raman", "gruneisen_parameter": 2.4, "slope_cm-1_per_GPa": 2.1, "kinetic_energy_and_motion": "Y 90%"}, {"frequency_cm-1": 139, "symmetry": "Bg", "allowed_in": "Raman", "gruneisen_parameter": 3.7, "slope_cm-1_per_GPa": 3.4, "kinetic_energy_and_motion": "Y 82%"}, {"frequency_cm-1": 141, "symmetry": "Au", "allowed_in": "infrared", "gruneisen_parameter": 2.6, "slope_cm-1_per_GPa": 2.5, "kinetic_energy_and_motion": "O 49%, Y 49%"}, {"frequency_cm-1": 143, "symmetry": "Bg", "allowed_in": "Raman", "gruneisen_parameter": 1.2, "slope_cm-1_per_GPa": 1.1, "kinetic_energy_and_motion": "O 63%, Y 26%"}, {"frequency_cm-1": 144, "symmetry": "Bu", "allowed_in": "infrared", "gruneisen_parameter": 1.9, "slope_cm-1_per_GPa": 1.9, "kinetic_energy_and_motion": "Y 92%"}, {"frequency_cm-1": 149, "symmetry": "Ag", "allowed_in": "Raman", "gruneisen_parameter": 2.1, "slope_cm-1_per_GPa": 2.1, "kinetic_energy_and_motion": "Y 97%"}, {"frequency_cm-1": 151, "symmetry": "Au", "allowed_in": "infrared", "gruneisen_parameter": 0.5, "slope_cm-1_per_GPa": 0.5, "kinetic_energy_and_motion": "Y 85%"}, {"frequency_cm-1": 161, "symmetry": "Ag", "allowed_in": "Raman", "gruneisen_parameter": 2.3, "slope_cm-1_per_GPa": 2.5, "kinetic_energy_and_motion": "Y 51%, O 46%"}, {"frequency_cm-1": 173, "symmetry": "Au", "allowed_in": "infrared", "gruneisen_parameter": 1.96, "slope_cm-1_per_GPa": 2.2, "kinetic_energy_and_motion": "Y 81%, O 16%"}, {"frequency_cm-1": 185, "symmetry": "Ag", "allowed_in": "Raman", "gruneisen_parameter": 0.74, "slope_cm-1_per_GPa": 0.9, "kinetic_energy_and_motion": "Y 87%"}, {"frequency_cm-1": 186, "symmetry": "Bg", "allowed_in": "Raman", "gruneisen_parameter": 1.65, "slope_cm-1_per_GPa": 2.0, "kinetic_energy_and_motion": "Y 74%, O 23%"}, {"frequency_cm-1": 192, "symmetry": "Au", "allowed_in": "infrared", "gruneisen_parameter": 2.1, "slope_cm-1_per_GPa": 2.7, "kinetic_energy_and_motion": "O 69%, Si 16%"}, {"frequency_cm-1": 193, "symmetry": "Bu", "allowed_in": "infrared", "gruneisen_parameter": 1.83, "slope_cm-1_per_GPa": 2.4, "kinetic_energy_and_motion": "O 70%, Y 23%"}, {"frequency_cm-1": 209, "symmetry": "Bu", "allowed_in": "infrared", "gruneisen_parameter": 1.36, "slope_cm-1_per_GPa": 1.9, "kinetic_energy_and_motion": "O 62%, Y 28%"}, {"frequency_cm-1": 212, "symmetry": "Au", "allowed_in": "infrared", "gruneisen_parameter": 0.91, "slope_cm-1_per_GPa": 1.3, "kinetic_energy_and_motion": "Y 53%, O 36%"}, {"frequency_cm-1": 218, "symmetry": "Bg", "allowed_in": "Raman", "gruneisen_parameter": 1.36, "slope_cm-1_per_GPa": 2.0, "kinetic_energy_and_motion": "O 52%, Y 32%, Si 17%"}, {"frequency_cm-1": 218, "symmetry": "Ag", "allowed_in": "Raman", "gruneisen_parameter": 1.44, "slope_cm-1_per_GPa": 2.1, "kinetic_energy_and_motion": "O 69%, Y 19%"}, {"frequency_cm-1": 223, "symmetry": "Ag", "allowed_in": "Raman", "gruneisen_parameter": 1.44, "slope_cm-1_per_GPa": 2.1, "kinetic_energy_and_motion": "O 52%, Y 44%"}, {"frequency_cm-1": 225, "symmetry": "Bg", "allowed_in": "Raman", "gruneisen_parameter": 1.2, "slope_cm-1_per_GPa": 1.8, "kinetic_energy_and_motion": "Y 62%, O 32%"}, {"frequency_cm-1": 233, "symmetry": "Bu", "allowed_in": "infrared", "gruneisen_parameter": 1.18, "slope_cm-1_per_GPa": 1.8, "kinetic_energy_and_motion": "Y 75%, O 24%"}, {"frequency_cm-1": 235, "symmetry": "Bg", "allowed_in": "Raman", "gruneisen_parameter": 1.17, "slope_cm-1_per_GPa": 1.8, "kinetic_energy_and_motion": "O 57%, Y 38%"}, {"frequency_cm-1": 246, "symmetry": "Bu", "allowed_in": "infrared", "gruneisen_parameter": 1.06, "slope_cm-1_per_GPa": 1.7, "kinetic_energy_and_motion": "O 89%; turns SiO₄ groups"}, {"frequency_cm-1": 249, "symmetry": "Ag", "allowed_in": "Raman", "gruneisen_parameter": 1.27, "slope_cm-1_per_GPa": 2.1, "kinetic_energy_and_motion": "O 69%, Y 19%"}, {"frequency_cm-1": 249, "symmetry": "Au", "allowed_in": "infrared", "gruneisen_parameter": 2.12, "slope_cm-1_per_GPa": 3.5, "kinetic_energy_and_motion": "O 61%, Y 28%; stretches Y–O"}, {"frequency_cm-1": 250, "symmetry": "Bu", "allowed_in": "infrared", "gruneisen_parameter": 1.51, "slope_cm-1_per_GPa": 2.5, "kinetic_energy_and_motion": "Y 61%, O 32%"}, {"frequency_cm-1": 259, "symmetry": "Bg", "allowed_in": "Raman", "gruneisen_parameter": 1.37, "slope_cm-1_per_GPa": 2.4, "kinetic_energy_and_motion": "O 52%, Y 44%"}, {"frequency_cm-1": 259, "symmetry": "Au", "allowed_in": "infrared", "gruneisen_parameter": 1.05, "slope_cm-1_per_GPa": 1.8, "kinetic_energy_and_motion": "O 81%; turns SiO₄ groups"}, {"frequency_cm-1": 260, "symmetry": "Ag", "allowed_in": "Raman", "gruneisen_parameter": 1.7, "slope_cm-1_per_GPa": 2.9, "kinetic_energy_and_motion": "O 55%, Y 30%"}, {"frequency_cm-1": 263, "symmetry": "Bu", "allowed_in": "infrared", "gruneisen_parameter": 1.4, "slope_cm-1_per_GPa": 2.5, "kinetic_energy_and_motion": "O 89%; turns SiO₄ groups"}, {"frequency_cm-1": 279, "symmetry": "Bu", "allowed_in": "infrared", "gruneisen_parameter": 1.27, "slope_cm-1_per_GPa": 2.4, "kinetic_energy_and_motion": "Y 56%, O 34%"}, {"frequency_cm-1": 285, "symmetry": "Au", "allowed_in": "infrared", "gruneisen_parameter": 1.54, "slope_cm-1_per_GPa": 2.9, "kinetic_energy_and_motion": "O 81%"}, {"frequency_cm-1": 293, "symmetry": "Ag", "allowed_in": "Raman", "gruneisen_parameter": 1.53, "slope_cm-1_per_GPa": 3.0, "kinetic_energy_and_motion": "O 70%, Si 24%; shifts SiO₄ groups"}, {"frequency_cm-1": 293, "symmetry": "Bg", "allowed_in": "Raman", "gruneisen_parameter": 1.71, "slope_cm-1_per_GPa": 3.3, "kinetic_energy_and_motion": "O 49%, Y 45%; stretches Y–O"}, {"frequency_cm-1": 298, "symmetry": "Bg", "allowed_in": "Raman", "gruneisen_parameter": 1.34, "slope_cm-1_per_GPa": 2.6, "kinetic_energy_and_motion": "O 77%"}, {"frequency_cm-1": 301, "symmetry": "Bu", "allowed_in": "infrared", "gruneisen_parameter": 1.62, "slope_cm-1_per_GPa": 3.2, "kinetic_energy_and_motion": "O 80%; stretches Y–O"}, {"frequency_cm-1": 305, "symmetry": "Au", "allowed_in": "infrared", "gruneisen_parameter": 1.69, "slope_cm-1_per_GPa": 3.4, "kinetic_energy_and_motion": "O 70%, Y 24%; stretches Y–O"}, {"frequency_cm-1": 315, "symmetry": "Bg", "allowed_in": "Raman", "gruneisen_parameter": 0.91, "slope_cm-1_per_GPa": 1.9, "kinetic_energy_and_motion": "Y 60%, O 33%"}, {"frequency_cm-1": 323, "symmetry": "Ag", "allowed_in": "Raman", "gruneisen_parameter": 1.51, "slope_cm-1_per_GPa": 3.2, "kinetic_energy_and_motion": "O 82%"}, {"frequency_cm-1": 346, "symmetry": "Ag", "allowed_in": "Raman", "gruneisen_parameter": 0.92, "slope_cm-1_per_GPa": 2.1, "kinetic_energy_and_motion": "O 93%"}, {"frequency_cm-1": 349, "symmetry": "Au", "allowed_in": "infrared", "gruneisen_parameter": 0.99, "slope_cm-1_per_GPa": 2.3, "kinetic_energy_and_motion": "O 94%; stretches Y–O"}, {"frequency_cm-1": 364, "symmetry": "Bg", "allowed_in": "Raman", "gruneisen_parameter": 1.41, "slope_cm-1_per_GPa": 3.4, "kinetic_energy_and_motion": "O 91%; stretches Y–O"}, {"frequency_cm-1": 366, "symmetry": "Bu", "allowed_in": "infrared", "gruneisen_parameter": 1.14, "slope_cm-1_per_GPa": 2.8, "kinetic_energy_and_motion": "O 92%; stretches Y–O"}, {"frequency_cm-1": 372, "symmetry": "Bu", "allowed_in": "infrared", "gruneisen_parameter": 0.86, "slope_cm-1_per_GPa": 2.1, "kinetic_energy_and_motion": "O 87%; stretches Y–O"}, {"frequency_cm-1": 383, "symmetry": "Bg", "allowed_in": "Raman", "gruneisen_parameter": 0.87, "slope_cm-1_per_GPa": 2.2, "kinetic_energy_and_motion": "O 92%; bends SiO₄ groups"}, {"frequency_cm-1": 384, "symmetry": "Ag", "allowed_in": "Raman", "gruneisen_parameter": 1.03, "slope_cm-1_per_GPa": 2.6, "kinetic_energy_and_motion": "O 87%; stretches Y–O"}, {"frequency_cm-1": 385, "symmetry": "Au", "allowed_in": "infrared", "gruneisen_parameter": 1.05, "slope_cm-1_per_GPa": 2.7, "kinetic_energy_and_motion": "O 89%; stretches Y–O"}, {"frequency_cm-1": 405, "symmetry": "Ag", "allowed_in": "Raman", "gruneisen_parameter": 0.87, "slope_cm-1_per_GPa": 2.3, "kinetic_energy_and_motion": "O 97%; bends SiO₄ groups"}, {"frequency_cm-1": 417, "symmetry": "Au", "allowed_in": "infrared", "gruneisen_parameter": 0.89, "slope_cm-1_per_GPa": 2.5, "kinetic_energy_and_motion": "O 90%; bends SiO₄ groups"}, {"frequency_cm-1": 421, "symmetry": "Bg", "allowed_in": "Raman", "gruneisen_parameter": 1.07, "slope_cm-1_per_GPa": 3.0, "kinetic_energy_and_motion": "O 97%; stretches Y–O"}, {"frequency_cm-1": 430, "symmetry": "Bu", "allowed_in": "infrared", "gruneisen_parameter": 0.87, "slope_cm-1_per_GPa": 2.5, "kinetic_energy_and_motion": "O 89%; stretches Y–O"}, {"frequency_cm-1": 433, "symmetry": "Ag", "allowed_in": "Raman", "gruneisen_parameter": 0.92, "slope_cm-1_per_GPa": 2.6, "kinetic_energy_and_motion": "O 94%; stretches Y–O"}, {"frequency_cm-1": 460, "symmetry": "Bg", "allowed_in": "Raman", "gruneisen_parameter": 0.91, "slope_cm-1_per_GPa": 2.8, "kinetic_energy_and_motion": "O 91%; stretches Y–O"}, {"frequency_cm-1": 461, "symmetry": "Bu", "allowed_in": "infrared", "gruneisen_parameter": 0.89, "slope_cm-1_per_GPa": 2.7, "kinetic_energy_and_motion": "O 85%; stretches Y–O"}, {"frequency_cm-1": 461, "symmetry": "Ag", "allowed_in": "Raman", "gruneisen_parameter": 0.6, "slope_cm-1_per_GPa": 1.8, "kinetic_energy_and_motion": "O 80%, Si 19%; bends SiO₄ groups"}, {"frequency_cm-1": 463, "symmetry": "Au", "allowed_in": "infrared", "gruneisen_parameter": 0.86, "slope_cm-1_per_GPa": 2.6, "kinetic_energy_and_motion": "O 94%; bends SiO₄ groups"}, {"frequency_cm-1": 472, "symmetry": "Bu", "allowed_in": "infrared", "gruneisen_parameter": 0.6, "slope_cm-1_per_GPa": 1.9, "kinetic_energy_and_motion": "O 81%, Si 17%; bends SiO₄ groups"}, {"frequency_cm-1": 484, "symmetry": "Au", "allowed_in": "infrared", "gruneisen_parameter": 0.56, "slope_cm-1_per_GPa": 1.8, "kinetic_energy_and_motion": "O 79%, Si 20%; bends SiO₄ groups"}, {"frequency_cm-1": 489, "symmetry": "Au", "allowed_in": "infrared", "gruneisen_parameter": 0.36, "slope_cm-1_per_GPa": 1.2, "kinetic_energy_and_motion": "O 78%, Si 21%; bends SiO₄ groups"}, {"frequency_cm-1": 491, "symmetry": "Bu", "allowed_in": "infrared", "gruneisen_parameter": 0.68, "slope_cm-1_per_GPa": 2.2, "kinetic_energy_and_motion": "O 82%; bends SiO₄ groups"}, {"frequency_cm-1": 499, "symmetry": "Ag", "allowed_in": "Raman", "gruneisen_parameter": 0.94, "slope_cm-1_per_GPa": 3.1, "kinetic_energy_and_motion": "O 88%; stretches Y–O"}, {"frequency_cm-1": 506, "symmetry": "Bg", "allowed_in": "Raman", "gruneisen_parameter": 0.59, "slope_cm-1_per_GPa": 2.0, "kinetic_energy_and_motion": "O 80%, Si 17%; bends SiO₄ groups"}, {"frequency_cm-1": 528, "symmetry": "Bg", "allowed_in": "Raman", "gruneisen_parameter": 0.57, "slope_cm-1_per_GPa": 2.0, "kinetic_energy_and_motion": "O 74%, Si 25%; bends SiO₄ groups"}, {"frequency_cm-1": 536, "symmetry": "Bu", "allowed_in": "infrared", "gruneisen_parameter": 0.54, "slope_cm-1_per_GPa": 1.9, "kinetic_energy_and_motion": "O 72%, Si 24%; bends SiO₄ groups"}, {"frequency_cm-1": 551, "symmetry": "Au", "allowed_in": "infrared", "gruneisen_parameter": 0.6, "slope_cm-1_per_GPa": 2.2, "kinetic_energy_and_motion": "O 75%, Si 24%; bends SiO₄ groups"}, {"frequency_cm-1": 553, "symmetry": "Bg", "allowed_in": "Raman", "gruneisen_parameter": 0.47, "slope_cm-1_per_GPa": 1.7, "kinetic_energy_and_motion": "O 77%, Si 21%; bends SiO₄ groups"}, {"frequency_cm-1": 555, "symmetry": "Ag", "allowed_in": "Raman", "gruneisen_parameter": 0.54, "slope_cm-1_per_GPa": 2.0, "kinetic_energy_and_motion": "O 75%, Si 22%; bends SiO₄ groups"}, {"frequency_cm-1": 566, "symmetry": "Ag", "allowed_in": "Raman", "gruneisen_parameter": 0.57, "slope_cm-1_per_GPa": 2.1, "kinetic_energy_and_motion": "O 86%; bends SiO₄ groups"}, {"frequency_cm-1": 571, "symmetry": "Au", "allowed_in": "infrared", "gruneisen_parameter": 0.67, "slope_cm-1_per_GPa": 2.5, "kinetic_energy_and_motion": "O 84%; bends SiO₄ groups"}, {"frequency_cm-1": 575, "symmetry": "Bu", "allowed_in": "infrared", "gruneisen_parameter": 0.61, "slope_cm-1_per_GPa": 2.3, "kinetic_energy_and_motion": "O 81%, Si 17%; bends SiO₄ groups"}, {"frequency_cm-1": 588, "symmetry": "Bg", "allowed_in": "Raman", "gruneisen_parameter": 0.65, "slope_cm-1_per_GPa": 2.5, "kinetic_energy_and_motion": "O 83%, Si 16%; bends SiO₄ groups"}, {"frequency_cm-1": 836, "symmetry": "Au", "allowed_in": "infrared", "gruneisen_parameter": 1.04, "slope_cm-1_per_GPa": 5.8, "kinetic_energy_and_motion": "O 70%, Si 30%; stretches Si–O antisymmetrically"}, {"frequency_cm-1": 843, "symmetry": "Bu", "allowed_in": "infrared", "gruneisen_parameter": 1.06, "slope_cm-1_per_GPa": 6.0, "kinetic_energy_and_motion": "O 69%, Si 30%; stretches Si–O antisymmetrically"}, {"frequency_cm-1": 845, "symmetry": "Ag", "allowed_in": "Raman", "gruneisen_parameter": 1.09, "slope_cm-1_per_GPa": 6.1, "kinetic_energy_and_motion": "O 65%, Si 35%; stretches Si–O antisymmetrically"}, {"frequency_cm-1": 855, "symmetry": "Bg", "allowed_in": "Raman", "gruneisen_parameter": 1.0, "slope_cm-1_per_GPa": 5.7, "kinetic_energy_and_motion": "O 69%, Si 30%; stretches Si–O antisymmetrically"}, {"frequency_cm-1": 868, "symmetry": "Bu", "allowed_in": "infrared", "gruneisen_parameter": 0.97, "slope_cm-1_per_GPa": 5.6, "kinetic_energy_and_motion": "O 82%, Si 17%; stretches Si–O"}, {"frequency_cm-1": 872, "symmetry": "Bg", "allowed_in": "Raman", "gruneisen_parameter": 0.94, "slope_cm-1_per_GPa": 5.4, "kinetic_energy_and_motion": "O 88%; stretches Si–O"}, {"frequency_cm-1": 879, "symmetry": "Au", "allowed_in": "infrared", "gruneisen_parameter": 0.95, "slope_cm-1_per_GPa": 5.5, "kinetic_energy_and_motion": "O 85%, Si 15%; stretches Si–O"}, {"frequency_cm-1": 881, "symmetry": "Ag", "allowed_in": "Raman", "gruneisen_parameter": 0.91, "slope_cm-1_per_GPa": 5.3, "kinetic_energy_and_motion": "O 92%; stretches Si–O"}, {"frequency_cm-1": 921, "symmetry": "Bg", "allowed_in": "Raman", "gruneisen_parameter": 0.98, "slope_cm-1_per_GPa": 6.0, "kinetic_energy_and_motion": "O 64%, Si 35%; stretches Si–O antisymmetrically"}, {"frequency_cm-1": 927, "symmetry": "Bu", "allowed_in": "infrared", "gruneisen_parameter": 0.96, "slope_cm-1_per_GPa": 5.9, "kinetic_energy_and_motion": "O 71%, Si 29%; stretches Si–O antisymmetrically"}, {"frequency_cm-1": 930, "symmetry": "Au", "allowed_in": "infrared", "gruneisen_parameter": 0.97, "slope_cm-1_per_GPa": 6.0, "kinetic_energy_and_motion": "O 66%, Si 34%; stretches Si–O antisymmetrically"}, {"frequency_cm-1": 954, "symmetry": "Ag", "allowed_in": "Raman", "gruneisen_parameter": 0.95, "slope_cm-1_per_GPa": 6.0, "kinetic_energy_and_motion": "O 61%, Si 39%; stretches Si–O antisymmetrically"}, {"frequency_cm-1": 1003, "symmetry": "Au", "allowed_in": "infrared", "gruneisen_parameter": 1.02, "slope_cm-1_per_GPa": 6.8, "kinetic_energy_and_motion": "O 58%, Si 42%; stretches Si–O antisymmetrically"}, {"frequency_cm-1": 1018, "symmetry": "Ag", "allowed_in": "Raman", "gruneisen_parameter": 0.98, "slope_cm-1_per_GPa": 6.6, "kinetic_energy_and_motion": "O 60%, Si 40%; stretches Si–O antisymmetrically"}, {"frequency_cm-1": 1033, "symmetry": "Bu", "allowed_in": "infrared", "gruneisen_parameter": 0.98, "slope_cm-1_per_GPa": 6.7, "kinetic_energy_and_motion": "O 57%, Si 43%; stretches Si–O antisymmetrically"}, {"frequency_cm-1": 1044, "symmetry": "Bg", "allowed_in": "Raman", "gruneisen_parameter": 0.98, "slope_cm-1_per_GPa": 6.8, "kinetic_energy_and_motion": "O 60%, Si 39%; stretches Si–O antisymmetrically"}], "bulk_modulus_GPa": 150, "percent_change_of_axes_for_1_percent_of_volume": {"a": 0.39, "b": 0.25, "c": 0.33}}, "measured": ["Measured on Y2SiO5 (C2/c): bulk modulus 108 GPa (polycrystal, impulse excitation).", "Measured on Y2SiO5 (X2, C2/c): bulk modulus 108 GPa (ceramic)."], "ground_state": {"method": "r²SCAN", "program": "dft", "energy_above_hull_meV_per_atom": 12, "magnetic_order": "none"}, "notes_on_the_results": {"notes": ["A separate calculation of its harmonic spectrum, by frozen waves, found no imaginary mode at its own wavevectors.", "The remaining notes are on the crystal's structure and ground state.", "The crystal lies 12 meV per atom above another structure of this formula, a measured one (COD 1542007) in space group C2/c."]}, "run_times": {"this_property": ["r²SCAN relaxation in a fixed cell, 9 runs (32 atoms, 96 k-points): from 16 s (4 steps) to 2.1 min (5 steps) on 16 vCPUs, summing to 5.4 min.", "r²SCAN DFPT Γ-point phonons with their ground state, 3 runs (32 atoms, 24 k-points): 40 to 60 s each on 16 vCPUs (AMD EPYC), summing to 2.6 min.", "Together these used 2.1 vCPU-hours."]}}